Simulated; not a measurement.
{"formula": "C8H8CuN14O4", "space_group": "P2_1/c", "property": "orbital make-up of the electronic states", "method": {"name": "r²SCAN+rVV10, with Löwdin's projections of the states", "program": "our DFT code", "known_error": "In our tests on 61 crystals, our DFT code and VASP agreed within 0.05 eV on a centre and 1 point on a share nine times in ten, but another choice of orbitals often changes a share by 10 to 60% of itself, and typically moves a centre by 0.1 eV, or by 0.3 for an early metal's d and 0.7 for a metal's p."}, "notes": ["Our DFT code projects the states on free atoms' orbitals, made orthogonal by Löwdin's method, and our own script averages over energy, so counts and shares are approximate.", "A shell's centre is the mean energy of the middle 80% of its filled states, over all its element's atoms, and its marks are the means around their 10% and 90% points. Its count includes its share of the bonds, so a formally empty shell has one too.", "Energies are from the valence-band top, and states are counted down to −12 eV. A shell may have gaps between its marks, so its centre is a mean and needn't be a level. Weight in a distant band can pull a mark far out, and the centre too.", "The shares of the highest filled and the lowest empty state are means over any states that are degenerate with them. Those within 0.3 eV can differ, since a flatter band nearby can outweigh that state.", "The rest of the states lies in shells that aren't named, such as most elements' outer s, or in no orbital, as between the atoms. Most metals' empty p shells aren't projected on, so their neighbours' counts and shares take in part of that weight.", "The remaining notes are on the crystal's structure and ground state.", "r²SCAN binds monovalent Cu in oxides too weakly against divalent Cu and the metal, by about 0.1 eV for each Cu atom in our test against measurement. So it makes Cu₂O unstable against CuO and Cu, though the real one is stable.", "Without a U, the gap in r²SCAN+rVV10 of a compound with moments on an open d shell can be several times too narrow.", "r²SCAN+rVV10 can choose the wrong magnetic order, or give one to a crystal that really has none."], "caution": "Some of these results are doubtful; see the notes after them.", "structure": {"cell": {"a": 6.098, "b": 13.949, "c": 8.56, "beta": 102.18}, "sites": [["Cu", "2a", 0, 0, 0], ["C", "4e", 0.0596, 0.2003, 0.9999], ["C", "4e", 0.1208, 0.6852, 0.4175], ["C", "4e", 0.238, 0.51, 0.8965], ["C", "4e", 0.3489, 0.5942, 0.3319], ["O", "4e", 0.2337, 0.0287, 0.2681], ["O", "4e", 0.2401, 0.0361, 0.5305], ["N", "4e", 0.1321, 0.1207, 0.9387], ["N", "4e", 0.172, 0.224, 0.4656], ["N", "4e", 0.1887, 0.5921, 0.4145], ["N", "4e", 0.2317, 0.7442, 0.3423], ["N", "4e", 0.2915, 0.1476, 0.864], ["N", "4e", 0.3145, 0.2403, 0.8799], ["N", "4e", 0.3753, 0.6846, 0.2886], ["H", "4e", 0.2164, 0.1074, 0.5089], ["H", "4e", 0.2426, 0.5882, 0.9115], ["H", "4e", 0.444, 0.5341, 0.3031], ["H", "4e", 0.4902, 0.7106, 0.2239]], "relaxed_in": "r²SCAN+rVV10", "starting_structure": "a measured one from the Crystallography Open Database"}, "values": {"filled_shells": {"Cu 3d": {"electrons_per_atom": 9.3, "centre_eV": -2.04, "lower_mark_eV": -4.5, "upper_mark_eV": -0.5}, "C 2p": {"electrons_per_atom": 2.2, "centre_eV": -5.98, "lower_mark_eV": -10.4, "upper_mark_eV": -1.7}, "O 2p": {"electrons_per_atom": 4.7, "centre_eV": -4.15, "lower_mark_eV": -8.7, "upper_mark_eV": -1.1}, "N 2p": {"electrons_per_atom": 3.3, "centre_eV": -4.65, "lower_mark_eV": -10.1, "upper_mark_eV": -1.5}, "H 1s": {"electrons_per_atom": 0.6, "centre_eV": -7.5, "lower_mark_eV": -10.9, "upper_mark_eV": -2.9}}, "shares_within_0.3_eV_of_the_valence_band_top_percent": {"Cu 3d": 47, "N 2p": 27, "O 2p": 14, "C 2p": 1, "H 1s": 1, "the rest": 10}, "shares_within_0.3_eV_of_the_conduction_band_bottom_percent": {"Cu 3d": 59, "N 2p": 26, "C 2p": 1, "the rest": 13}, "shares_of_the_highest_filled_state_percent": {"N 2p": 48, "Cu 3d": 34, "C 2p": 1, "O 2p": 1, "the rest": 15}, "shares_of_the_lowest_empty_state_percent": {"Cu 3d": 59, "N 2p": 26, "C 2p": 1, "the rest": 13}}, "ground_state": {"method": "r²SCAN+rVV10", "program": "our DFT code", "energy_above_hull_meV_per_atom": 261, "magnetic_order": "antiferromagnetic", "kind_of_order_is_decided_in_this_method": false}, "notes_on_the_results": {"notes": ["What a shell has below the lowest energy that is counted, as in the 2s bands of N, O and F, is left out, so its count can be short. That limit may run through a band here, so the marks and centres of C 2p, N 2p and H 1s may depend on it.", "The remaining notes are on the crystal's structure and ground state.", "Its volume ends 6% smaller than in the measured structure from which it began. The calculation leaves out thermal and zero-point expansion.", "The magnetic order is undecided, since the lowest states are too close to rank with confidence.", "The gap depends on the order: in r²SCAN+rVV10 and on the same k-points, another state, with a net moment of 1.0 μB per formula unit, has a gap that is 0.08 eV narrower."]}, "run_times": {"this_property": ["Our DFT code, r²SCAN+rVV10 single point with density of states (70 atoms, 45 k-points, 280-point k-mesh for the density of states, spin-polarised): 13 min on 16 vCPUs (Intel Xeon)."]}}